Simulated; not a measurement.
{"formula": "Na2Ni2ZrS4", "space_group": "P-1", "property": "relaxed structure and formation energy", "method": {"name": "r²SCAN", "program": "dft", "known_error": "On compounds other than oxides and halides in our tests, it missed measured formation enthalpies by 0.06 eV per atom and volumes by 1.6% on average. Its competing phases and elements may have used any of our builds. Put on one zero, their energies agreed within 0.13 meV per atom in nine of ten, but about one magnetic run in fifty ended in another state."}, "notes": ["A learned potential took the relaxation's first steps, and DFT finished it. No distortion of lower symmetry was looked for, except any that an order of spins or orbitals brings, so the crystal may be unstable against one.", "The hull is built from a list of measured and predicted phases of these elements, in the same method. Most of those were relaxed by a learned potential and then loosely by DFT, which in a few left the potential's cell as it was.", "In our tests the cohesive energies of 22 transition metals missed by 0.4 eV per atom on average, and a compound carries its elements' errors in proportion.", "A label such as S1 counts that element's sites, in the structure's order.", "Our list of phases has no other structure of this formula, so none was compared.", "Its gap is called direct or indirect in the zone of the magnetic cell, which is twice as large as the crystal's primitive cell and folds its bands.", "r²SCAN's large moments can open a gap in a chalcogenide or pnictide of Fe, Co or Ni that is really a metal, as FeSe is, though a real gap may also be over twice as wide.", "r²SCAN can choose the wrong magnetic order, or give one to a crystal that really has none."], "caution": "Some of these results are doubtful; see the notes after them.", "values": {"formation_energy_eV_per_atom": -1.196, "energy_above_hull_meV_per_atom": 69, "cohesive_energy_eV_per_atom": 4.41, "band_gap_eV": 0.14, "gap_is_direct": true, "least_direct_gap_eV": 0.14, "density_g_per_cm3": 3.92, "volume_Å3_per_atom": 18.03, "magnetic_order": "antiferromagnetic", "kind_of_order_is_decided_in_this_method": true, "net_moment_μB_per_formula_unit": 0.0, "dimensions_of_bonding": 3, "is_polar": false, "nearest_neighbours_Å": {"Ni–S": 2.25, "Zr–S": 2.57, "Na–S": 2.88}, "neighbours": {"Na": "7 S at 2.88 to 3.10 Å", "Ni": "4 S (1 at 2.25, 2 at 2.30 and 1 at 2.39 Å), 2 Ni at 2.36 and 2.67 Å and 2 Zr at 3.07 and 3.18 Å [NiS₄ tetrahedron, angles 103 to 119°]", "Zr": "6 S (2 at 2.57, 2 at 2.59 and 2 at 2.60 Å) and 4 Ni (2 at 3.07 and 2 at 3.18 Å) [ZrS₆ octahedron]", "S1": "3 Ni (1 at 2.25, 1 at 2.30 and 1 at 2.39 Å), 1 Zr at 2.60 Å and 3 Na (1 at 2.88, 1 at 2.90 and 1 at 3.00 Å)", "S2": "1 Ni at 2.30 Å, 2 Zr at 2.57 and 2.59 Å and 4 Na at 2.98 to 3.10 Å"}, "shortest_distances_of_other_pairs_Å": {"Na–Ni": 3.19, "Na–Na": 3.41, "Zr–Zr": 3.65, "Na–Zr": 3.67}, "lowest_mixture_of_other_formulas": [{"formula": "Na2ZrS3", "space_group": "C2/m", "share_of_atoms": 0.667, "formation_energy_eV_per_atom": -1.718, "structure_is_from": "the Materials Project"}, {"formula": "Ni3S2", "space_group": "R32", "share_of_atoms": 0.278, "formation_energy_eV_per_atom": -0.432, "structure_is_from": "the Materials Project"}, {"formula": "Ni", "share_of_atoms": 0.056}], "energy_above_that_mixture_meV_per_atom": 69}, "structure": {"cell": {"a": 3.652, "b": 7.017, "c": 7.047, "alpha": 110.46, "beta": 91.24, "gamma": 104.84}, "sites": [["Na", "2i", 0.1347, 0.267, 0.5572], ["Ni", "2i", 0.3426, 0.6278, 0.0025], ["Zr", "1a", 0, 0, 0], ["S", "2i", 0.1925, 0.4081, 0.2], ["S", "2i", 0.488, 0.9651, 0.2445]], "relaxed_in": "r²SCAN", "before_relaxation": {"source": "a calculated one from the Alexandria database", "space_group": "C2/m", "cell": {"a": 13.462, "b": 3.635, "c": 7.079, "beta": 110.23}, "sites": [["Na", "4i", 0.1325, 0, 0.558], ["Ni", "4i", 0.3196, 0, 0.0027], ["Zr", "2a", 0, 0, 0], ["S", "4i", 0.2063, 0, 0.1917], ["S", "4i", 0.4832, 0, 0.249]]}}, "notes_on_the_results": {"notes": ["The crystal's relaxation began in space group C2/m with 9 atoms in the primitive cell, and didn't keep that symmetry.", "Through its 7 S, Na shares faces with 3 Na and 1 Zr, edges with 4 Na, 3 Ni and 1 Zr, and corners with 7 Ni and 6 Zr. Through its 4 S, Ni shares edges with 3 Na, 2 Ni and 2 Zr, and corners with 7 Na, 2 Ni (Ni–S–Ni 107°) and 1 Zr. Through its 6 S, Zr shares faces with 2 Na, edges with 2 Na, 4 Ni and 2 Zr, and corners with 12 Na and 2 Ni.", "The formation energy is relative to bcc Na, ferromagnetic fcc Ni, ω-Zr (lower in r²SCAN than its usual form) and orthorhombic S₈.", "Against the structure on which the magnetic orders were first compared, the lowest one's relaxation strains the crystal by up to 1.3% and shifts atoms by up to 0.11 Å."]}, "run_times": {"relaxation_and_ground_state": ["The learned potential PET-OMat, first guess at the structure, which DFT may not use (9 atoms): 12 s on 4 vCPUs (Intel Xeon).", "r²SCAN single point, 4 runs (9 atoms): from 9 s (200 k-points, light settings) to 38 s (200 k-points, spin-polarised, light settings) on 4 vCPUs (Intel Xeon), summing to 77 s.", "r²SCAN single point, 26 runs (spin-polarised): from 4 s (9 atoms, 240 k-points, light settings) to 2.3 min (18 atoms, 384 k-points) on 16 vCPUs, summing to 14 min.", "r²SCAN relaxation, 7 runs: from 12 s (9 atoms, 288 k-points, spin-polarised, 7 steps) to 3.6 min (18 atoms, 150 k-points, spin-polarised, 8 steps) on 16 vCPUs, summing to 10 min.", "r²SCAN single point with band energies, 3 runs (18 atoms, 384 k-points, spin-polarised): from 41 s (bands at 30 k-points) to 2.5 min (bands at 215 k-points) on 16 vCPUs, summing to 5.0 min.", "Together these used 7.9 vCPU-hours."]}}